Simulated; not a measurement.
{"formula": "TiRhPdSn", "space_group": "I-4m2", "property": "relaxed structure and formation energy", "method": {"name": "r²SCAN", "program": "dft", "known_error": "On alloys and other crystals with few anions or none in our tests, it missed measured formation enthalpies by 0.05 eV per atom and volumes by 1.5% on average. Its competing phases and elements may have used any of our builds. Put on one zero, their energies agreed within 0.13 meV per atom in nine of ten, but about one magnetic run in fifty ended in another state."}, "notes": ["A learned potential took the relaxation's first steps, and DFT finished it. No distortion of lower symmetry was looked for, except any that an order of spins or orbitals brings, so the crystal may be unstable against one.", "The values with spin–orbit coupling rest on a further run, with no atom moved and the spins started along c. All the others leave it out.", "The hull is built from a list of measured and predicted phases of these elements, in the same method. Most of those were relaxed by a learned potential and then loosely by DFT, which in a few left the potential's cell as it was.", "In our tests the cohesive energies of 22 transition metals missed by 0.4 eV per atom on average, and a compound carries its elements' errors in proportion.", "The states at the Fermi level are averaged over about 0.1 eV.", "Our list of phases has no other structure of this formula, so none was compared.", "r²SCAN puts grey tin, the reference for Sn, about 0.1 eV per atom too far below white tin, the metal (against the real difference in Mehl et al., arXiv:2010.07168). So a metal's formation energy can be about 0.1 eV too high for each Sn atom, as our fit to measured intermetallics also finds, with a wide scatter. That changes its energy above the hull only where elemental Sn is a competing phase.", "r²SCAN can give a metal moments that are too large, or that the real one lacks, and can choose the wrong order."], "structure": {"cell": {"a": 4.141, "c": 7.454}, "sites": [["Ti", "2a", 0, 0, 0], ["Rh", "2c", 0, 0.5, 0.25], ["Pd", "2d", 0, 0.5, 0.75], ["Sn", "2b", 0, 0, 0.5]], "relaxed_in": "r²SCAN", "before_relaxation": {"source": "a calculated one from the Alexandria database", "space_group": "I-4m2", "cell": {"a": 4.151, "c": 7.565}, "sites": [["Ti", "2a", 0, 0, 0], ["Rh", "2c", 0, 0.5, 0.25], ["Pd", "2d", 0, 0.5, 0.75], ["Sn", "2b", 0, 0, 0.5]]}}, "values": {"formation_energy_eV_per_atom": -0.662, "energy_above_hull_meV_per_atom": 46, "cohesive_energy_eV_per_atom": 5.03, "band_gap_eV": 0.0, "states_at_fermi_level_per_eV_per_atom": 0.28, "unenhanced_sommerfeld_coefficient_mJ_per_K2_per_mol_of_atoms": 0.66, "density_g_per_cm3": 9.77, "volume_Å3_per_atom": 15.98, "magnetic_order": "ferromagnetic", "kind_of_order_is_decided_in_this_method": true, "net_moment_μB_per_formula_unit": 0.9, "formation_energy_with_spin_orbit_eV_per_atom": -0.658, "band_gap_with_spin_orbit_eV": 0.0, "states_at_fermi_level_with_spin_orbit_per_eV_per_atom": 0.29, "dimensions_of_bonding": 3, "is_polar": false, "nearest_neighbours_Å": {"Rh–Sn": 2.79, "Ti–Pd": 2.79, "Ti–Rh": 2.79}, "neighbours": {"Ti": "4 Rh at 2.79 Å, 4 Pd at 2.79 Å and 4 Sn at 2.93 Å [cuboctahedron]", "Rh": "4 Ti at 2.79 Å, 4 Sn at 2.79 Å and 4 Pd at 2.93 Å [cuboctahedron]", "Pd": "4 Ti at 2.79 Å, 4 Sn at 2.79 Å and 4 Rh at 2.93 Å [cuboctahedron]", "Sn": "4 Rh at 2.79 Å, 4 Pd at 2.79 Å and 4 Ti at 2.93 Å [cuboctahedron]"}, "lowest_mixture_of_other_formulas": [{"formula": "Rh2TiSn", "space_group": "I4/mmm", "share_of_atoms": 0.5, "formation_energy_eV_per_atom": -0.783, "structure_is_from": "OQMD"}, {"formula": "TiPd3Sn", "space_group": "Cmcm", "share_of_atoms": 0.312, "formation_energy_eV_per_atom": -0.63, "structure_is_from": "Alexandria"}, {"formula": "TiPdSn", "space_group": "F-43m", "share_of_atoms": 0.188, "formation_energy_eV_per_atom": -0.635, "structure_is_from": "the Materials Project"}], "energy_above_that_mixture_meV_per_atom": 46}, "notes_on_the_results": {"notes": ["The formation energy is relative to ω-Ti (lower in r²SCAN than its usual form), fcc Rh, fcc Pd (ferromagnetic in r²SCAN, unlike the real metal; the moments lower that metal by about 10 meV per Pd atom) and grey Sn.", "It has no gap, as the valence and conduction bands overlap, by at least 0.53 eV.", "With spin–orbit coupling it has no gap, as the valence and conduction bands, of both spins together, overlap by at least 0.53 eV. Without it there is none, as they overlap by at least 0.53 eV. The two overlaps come from different k-points, so a change in them needn't all be the coupling's."]}, "run_times": {"relaxation_and_ground_state": ["The learned potential PET-MAD, first guess at the structure, which DFT may not use (4 atoms): 15 s on 4 vCPUs (AMD EPYC).", "r²SCAN single point, 10 runs: from 6 s (4 atoms, 800 k-points, light settings) to 24 s (8 atoms, 400 k-points, spin-polarised, light settings) on 4 vCPUs (AMD EPYC), summing to 2.2 min.", "r²SCAN single point, 7 runs (8 atoms, spin-polarised): from 10 s (432 k-points, light settings) to 59 s (1,728 k-points) on 16 vCPUs (AMD EPYC), summing to 2.1 min.", "r²SCAN relaxation (4 atoms, 600 k-points, spin-polarised, 5 steps): 21 s on 4 vCPUs (AMD EPYC).", "r²SCAN relaxation, 2 runs (spin-polarised): 24 s (4 atoms, 3,456 k-points, 4 steps) and 64 s (8 atoms, 1,728 k-points, 5 steps) on 16 vCPUs (AMD EPYC).", "r²SCAN single point with band energies, 2 runs (4 atoms, 3,456 k-points, spin-polarised): 17 s (bands at 301 k-points) and 27 s (bands at 918 k-points) on 16 vCPUs (AMD EPYC).", "r²SCAN single point with band energies, 2 runs (4 atoms, 3,456 k-points, spin-polarised): 28 s (bands at 6 k-points) and 33 s (bands at 13 k-points) on 4 vCPUs (AMD EPYC).", "r²SCAN single point with density of states (4 atoms, 14×14×14 k-mesh, spin-polarised): 12 s on 16 vCPUs (AMD EPYC).", "r²SCAN+SOC single point with density of states (4 atoms, 14×14×14 k-mesh): 39 s on 16 vCPUs (AMD EPYC).", "r²SCAN+SOC single point with band energies (4 atoms, 14×14×14 k-mesh, bands at 17 k-points): 26 s on 16 vCPUs (AMD EPYC).", "Together these used 1.7 vCPU-hours."]}}